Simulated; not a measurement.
{"material": "amorphous SiO₂/largely crystalline HfO₂ with an oxide layer of Ge", "family": "dipole layers between amorphous silica and largely crystalline hafnia", "design": {"dopant": "Ge", "codopant": null, "share": 50}, "added_cations_1e14_per_cm2": {"Ge": 7.26}, "method": "Learned potentials made this structure. NEP89 quenched the two films, and PET-MAD relaxed them, and then, with every mass set to 25 u, melted the middle of the stack at 5000 K, held it at 3200 K for 4.5 ps, cooled it to 1400 K in 9 ps and then to 100 K, and relaxed it. r²SCAN at 500 eV (PAW, Γ point, dipole correction) then relaxed it for up to 12 steps, towards 0.12 eV/Å. Atoms tagged 0 stayed where the potentials put them, and those tagged 2 moved as one body. The undoped stacks' and crystalline oxides' values were calculated beforehand in the DFT code, with the same PAW files. A threshold shift is the vacuum step of a blank, which is the same stack with a layer of HfO₂, less this stack's.", "check_against_measurements": "This method missed its check: for six elements, differences between mean shifts were 0.32 V off, where 0.25 was allowed and predicting no change gives 0.44. That supports a large change's direction, and not its size. The other quantities are unchecked. No measured shift was compared for Ge.", "limits": "There is no silicon channel, gate metal or fixed charge, and the layer was put at the interface by hand. The potentials have no explicit long-range electrostatics. PET-MAD's energies favour large dipoles more than r²SCAN's do, so it probably exaggerates differences between layers. The slab's free faces can set its gap. The melt's height is fixed by an assumed volume for each oxide, which the added thickness mostly repeats.", "note": "This is one small glass. Its step scatters from glass to glass by 0.6 to 1.2 V, depending on the layer, so only the mean of many is a prediction. A state's shares are as the DFT code divides it among the atoms, and another division would give other shares.", "zero_of_the_shifts": "The blank only adds HfO₂ to HfO₂, which should shift nothing, yet its vacuum step lies 0.26 ± 0.05 V from that of the stack with no layer, for an unknown cause. So the zero of these shifts is unsure by about that much, and those from the blank were mostly more negative than the measured ones.", "threshold_shift_of_all_cells_V": {"mean": 0.011, "standard_error": 0.078, "cells": 122, "mean_from_the_stack_with_no_layer": 0.277}, "r2SCAN": {"vacuum_step_hafnia_less_silica_eV": -1.681, "slab_gap_eV": 3.859, "highest_filled_state_shares": {"O": 0.95, "Si": 0.0, "Hf": 0.04, "Ge": 0.0}, "lowest_empty_state_shares": {"O": 0.56, "Si": 0.01, "Hf": 0.16, "Ge": 0.27}, "threshold_shift_V": 0.765, "largest_force_left_eV_per_angstrom": 0.102, "dopants": {"Ge": {"effective_coordination_number": 4.16, "oxygen_bond_angstrom": 1.774, "share_of_its_oxygens_on_Si": 0.32, "share_of_its_oxygens_on_Hf": 0.54}}, "Si_O_Si_bridges": 42, "oxygens_on_one_Si": 13, "O_O_bonds": 0}, "structure_from_the_learned_potentials": {"cell_angstrom": [10.5, 10.5, 30.0], "elements": "O O O O O O O O O O Si O O Si O Si O Si Si Si O O Si O Si Si O O O O O O O O O Si Si Si Si O O O O Si Si Si Si O O O O O O Si O Si Si Si O Si Si O O O Si O O O O O O O O O Hf O O Hf O O O O Hf Hf O Hf Hf O O O O O O O Hf Hf Hf O O O Hf O O O O Hf O O O O O Hf Hf O O O O Hf O O O Hf Hf O O Hf Hf O O O Hf O Hf O O Hf Hf O Hf O Hf O O O Ge O O O O O O O O O Ge O O O O O Ge Ge O Ge Ge Ge O Ge", "tags": "111111010110011001101100110001111110100000001100101011010100010101000000212212122222111121121111122112211112221212222211212122112222211111212211111111111111111111111111", "positions_angstrom": [[1.649, 6.066, 11.872], [6.678, 6.691, 13.11], [8.156, 1.18, 12.48], [1.502, 0.445, 10.118], [9.79, 5.088, 11.43], [5.084, 6.119, 15.633], [4.453, 9.65, 7.153], [7.625, 7.908, 15.397], [8.537, 1.467, 6.705], [8.257, 7.139, 10.972], [3.195, 5.957, 12.341], [7.376, 3.233, 5.392], [0.946, 4.693, 7.394], [2.359, 3.258, 13.051], [5.962, 0.216, 11.033], [6.876, 3.673, 9.315], [5.668, 2.308, 6.917], [6.82, 0.23, 12.419], [1.387, 2.005, 10.595], [7.638, 4.477, 6.433], [7.483, 4.72, 10.358], [6.99, 2.123, 9.748], [7.037, 1.801, 6.177], [3.736, 7.984, 9.212], [7.881, 1.248, 17.49], [0.019, 10.289, 9.864], [4.227, 7.091, 6.806], [0.634, 2.072, 6.985], [2.06, 8.692, 7.287], [9.812, 10.092, 11.296], [0.882, 3.924, 13.158], [4.11, 6.05, 11.002], [0.054, 0.743, 13.631], [0.344, 3.229, 17.102], [10.278, 6.254, 13.769], [10.15, 5.696, 7.417], [10.423, 6.088, 15.372], [1.544, 3.213, 7.723], [5.978, 0.838, 9.564], [6.539, 0.26, 5.8], [0.088, 8.867, 9.119], [5.784, 6.479, 8.782], [7.687, 3.846, 7.931], [4.573, 2.698, 8.043], [7.064, 7.75, 11.896], [4.843, 7.08, 9.983], [0.469, 8.68, 7.537], [9.09, 5.178, 6.292], [7.363, 9.191, 12.57], [5.279, 3.87, 8.957], [5.834, 0.813, 13.544], [10.352, 9.984, 6.761], [3.43, 4.492, 13.052], [9.729, 0.926, 12.246], [9.738, 0.863, 8.892], [0.373, 5.344, 12.568], [5.798, 6.813, 7.175], [8.774, 5.716, 10.365], [4.536, 1.378, 8.999], [9.944, 0.983, 7.291], [3.575, 8.362, 7.623], [2.524, 9.824, 13.742], [6.461, 5.6, 6.346], [9.096, 5.264, 15.921], [6.073, 9.755, 7.016], [2.526, 2.146, 14.223], [9.519, 5.755, 8.911], [6.605, 8.215, 6.864], [3.15, 3.108, 7.382], [6.627, 10.364, 8.432], [1.504, 2.949, 9.311], [10.481, 7.232, 7.02], [4.748, 1.361, 22.791], [3.17, 8.474, 16.169], [1.245, 8.082, 24.18], [1.243, 9.336, 22.597], [4.203, 0.681, 16.319], [6.494, 5.497, 23.08], [5.179, 5.093, 18.248], [1.248, 6.61, 22.793], [6.494, 4.123, 24.55], [8.242, 9.338, 22.598], [9.995, 5.499, 23.08], [4.747, 2.83, 24.182], [7.057, 8.208, 20.209], [1.063, 5.097, 20.235], [0.432, 2.039, 18.753], [9.761, 5.506, 21.037], [8.245, 6.613, 22.79], [4.674, 7.071, 19.791], [6.353, 1.527, 18.128], [1.248, 4.085, 22.6], [7.681, 9.833, 17.967], [6.282, 0.11, 20.652], [0.326, 7.375, 18.119], [1.241, 9.273, 20.382], [2.809, 10.302, 17.384], [2.997, 1.683, 24.608], [2.995, 4.124, 24.559], [9.056, 1.052, 18.704], [8.441, 4.002, 20.544], [9.99, 1.684, 24.608], [2.997, 6.934, 24.608], [6.487, 5.254, 20.813], [6.0, 7.578, 17.554], [3.876, 7.449, 17.869], [4.5, 2.572, 19.983], [6.494, 9.374, 24.556], [8.246, 1.366, 22.782], [4.745, 6.613, 22.789], [3.103, 9.858, 20.927], [9.993, 0.248, 23.081], [4.621, 4.513, 20.278], [6.494, 6.932, 24.607], [9.995, 6.934, 24.606], [4.751, 9.337, 22.595], [4.742, 4.085, 22.599], [2.995, 0.248, 23.08], [2.048, 8.588, 18.372], [1.695, 0.563, 18.981], [1.244, 1.361, 22.797], [4.903, 8.984, 20.462], [4.747, 8.082, 24.18], [10.098, 10.486, 20.986], [2.995, 9.375, 24.549], [8.245, 2.832, 24.176], [5.743, 1.421, 15.396], [7.21, 2.51, 20.599], [8.245, 4.09, 22.594], [6.5, 1.681, 24.605], [8.244, 8.082, 24.181], [9.994, 4.126, 24.552], [6.497, 0.245, 23.08], [2.97, 5.258, 20.973], [10.021, 8.935, 19.106], [6.83, 6.512, 19.117], [8.462, 9.778, 19.97], [3.429, 7.127, 13.437], [1.245, 2.834, 24.185], [2.389, 6.089, 17.953], [2.996, 5.496, 23.085], [9.99, 9.375, 24.553], [1.086, 7.19, 20.169], [10.497, 5.358, 18.344], [5.96, 1.664, 19.805], [3.342, 3.833, 16.553], [8.009, 4.783, 18.706], [5.877, 3.382, 15.685], [4.392, 9.418, 18.585], [1.344, 0.399, 16.15], [10.234, 3.165, 20.203], [2.523, 2.456, 11.642], [8.356, 2.788, 17.082], [8.497, 7.218, 18.045], [6.147, 7.235, 14.68], [5.236, 8.733, 14.512], [10.433, 2.1, 11.352], [5.787, 7.967, 10.931], [1.258, 5.23, 15.699], [0.06, 7.501, 16.156], [1.828, 4.477, 17.226], [7.553, 8.352, 17.068], [7.49, 0.745, 15.98], [4.925, 4.542, 16.5], [3.494, 8.563, 14.43], [1.592, 0.662, 14.454], [1.947, 3.666, 18.933], [9.215, 4.278, 17.344]]}, "structure_after_r2SCAN": {"cell_angstrom": [10.5, 10.5, 30.0], "elements": "O O O O O O O O O O Si O O Si O Si O Si Si Si O O Si O Si Si O O O O O O O O O Si Si Si Si O O O O Si Si Si Si O O O O O O Si O Si Si Si O Si Si O O O Si O O O O O O O O O Hf O O Hf O O O O Hf Hf O Hf Hf O O O O O O O Hf Hf Hf O O O Hf O O O O Hf O O O O O Hf Hf O O O O Hf O O O Hf Hf O O Hf Hf O O O Hf O Hf O O Hf Hf O Hf O Hf O O O Ge O O O O O O O O O Ge O O O O O Ge Ge O Ge Ge Ge O Ge", "tags": "111111010110011001101100110001111110100000001100101011010100010101000000212212122222111121121111122112211112221212222211212122112222211111212211111111111111111111111111", "positions_angstrom": [[1.735, 6.011, 11.789], [6.779, 6.663, 13.044], [8.239, 1.159, 12.491], [1.535, 0.435, 10.073], [9.814, 5.092, 11.423], [5.272, 6.128, 15.634], [4.453, 9.65, 7.153], [7.829, 7.874, 15.286], [8.537, 1.467, 6.705], [8.29, 7.152, 10.907], [3.267, 5.924, 12.308], [7.376, 3.233, 5.392], [0.946, 4.693, 7.394], [2.432, 3.235, 13.014], [6.003, 0.224, 11.04], [6.876, 3.673, 9.315], [5.668, 2.308, 6.917], [6.897, 0.221, 12.402], [1.44, 1.983, 10.582], [7.638, 4.477, 6.433], [7.495, 4.714, 10.362], [6.989, 2.123, 9.74], [7.037, 1.801, 6.177], [3.736, 7.984, 9.212], [8.208, 1.145, 17.402], [0.04, 10.291, 9.854], [4.227, 7.091, 6.806], [0.634, 2.072, 6.985], [2.06, 8.692, 7.287], [9.885, 10.072, 11.308], [0.954, 3.901, 13.105], [4.189, 6.032, 10.986], [0.15, 0.679, 13.657], [0.659, 3.174, 16.985], [10.449, 6.262, 13.72], [10.15, 5.696, 7.417], [10.688, 6.05, 15.3], [1.544, 3.213, 7.723], [5.978, 0.838, 9.564], [6.539, 0.26, 5.8], [0.088, 8.867, 9.119], [5.784, 6.479, 8.782], [7.687, 3.846, 7.931], [4.573, 2.698, 8.043], [7.112, 7.756, 11.843], [4.862, 7.096, 9.975], [0.469, 8.68, 7.537], [9.09, 5.178, 6.292], [7.436, 9.182, 12.528], [5.279, 3.87, 8.957], [5.937, 0.8, 13.554], [10.352, 9.984, 6.761], [3.508, 4.462, 13.014], [9.814, 0.889, 12.275], [9.738, 0.863, 8.892], [0.456, 5.322, 12.505], [5.798, 6.813, 7.175], [8.788, 5.706, 10.358], [4.536, 1.378, 8.999], [9.944, 0.983, 7.291], [3.575, 8.362, 7.623], [2.652, 9.812, 13.736], [6.461, 5.6, 6.346], [9.385, 5.202, 15.864], [6.073, 9.755, 7.016], [2.596, 2.14, 14.198], [9.519, 5.755, 8.911], [6.605, 8.215, 6.864], [3.15, 3.108, 7.382], [6.627, 10.364, 8.432], [1.504, 2.949, 9.311], [10.481, 7.232, 7.02], [5.137, 1.29, 22.706], [3.412, 8.455, 16.119], [1.634, 8.011, 24.096], [1.632, 9.264, 22.513], [4.477, 0.674, 16.303], [6.883, 5.426, 22.996], [5.52, 5.016, 18.181], [1.637, 6.539, 22.708], [6.883, 4.051, 24.466], [8.63, 9.266, 22.513], [10.384, 5.428, 22.996], [5.136, 2.759, 24.098], [7.412, 8.161, 20.116], [1.44, 5.022, 20.134], [0.767, 1.967, 18.633], [10.138, 5.413, 20.953], [8.634, 6.542, 22.706], [5.029, 7.011, 19.702], [6.682, 1.446, 18.043], [1.637, 4.013, 22.516], [8.051, 9.773, 17.86], [6.636, 0.059, 20.558], [0.652, 7.31, 18.045], [1.608, 9.204, 20.302], [3.102, 10.24, 17.322], [3.386, 1.611, 24.524], [3.384, 4.052, 24.474], [9.374, 0.979, 18.649], [8.81, 3.922, 20.461], [10.379, 1.613, 24.523], [3.386, 6.863, 24.524], [6.874, 5.224, 20.744], [6.326, 7.532, 17.488], [4.206, 7.389, 17.782], [4.82, 2.512, 19.879], [6.884, 9.303, 24.471], [8.634, 1.294, 22.697], [5.134, 6.541, 22.704], [3.473, 9.81, 20.852], [10.382, 0.177, 22.997], [5.016, 4.437, 20.232], [6.883, 6.86, 24.523], [10.384, 6.862, 24.522], [5.14, 9.266, 22.511], [5.131, 4.014, 22.515], [3.384, 0.177, 22.996], [2.381, 8.518, 18.327], [2.013, 0.492, 18.935], [1.633, 1.289, 22.713], [5.265, 8.924, 20.364], [5.136, 8.01, 24.096], [10.471, 10.424, 20.907], [3.384, 9.304, 24.465], [8.634, 2.761, 24.092], [6.022, 1.407, 15.394], [7.47, 2.511, 20.545], [8.634, 4.019, 22.51], [6.889, 1.61, 24.52], [8.633, 8.011, 24.097], [10.382, 4.054, 24.467], [6.886, 0.174, 22.995], [3.349, 5.168, 20.881], [10.368, 8.852, 19.052], [7.183, 6.466, 19.036], [8.835, 9.724, 19.89], [3.484, 7.087, 13.417], [1.634, 2.762, 24.1], [2.721, 6.022, 17.848], [3.385, 5.424, 23.0], [10.379, 9.304, 24.468], [1.438, 7.095, 20.086], [10.837, 5.292, 18.259], [6.284, 1.604, 19.716], [3.639, 3.783, 16.448], [8.362, 4.715, 18.632], [6.194, 3.378, 15.634], [4.712, 9.356, 18.502], [1.568, 0.391, 16.167], [10.565, 3.054, 20.107], [2.598, 2.42, 11.611], [8.698, 2.69, 17.032], [8.822, 7.165, 17.93], [6.316, 7.226, 14.622], [5.388, 8.7, 14.408], [10.51, 2.064, 11.38], [5.809, 7.989, 10.918], [1.54, 5.203, 15.596], [0.354, 7.456, 16.091], [2.124, 4.427, 17.113], [7.863, 8.295, 16.964], [7.784, 0.691, 15.88], [5.21, 4.507, 16.447], [3.644, 8.538, 14.367], [1.709, 0.642, 14.449], [2.258, 3.584, 18.817], [9.545, 4.197, 17.267]]}, "run_times": ["melt and quench of 2 cells with the learned potential PET-MAD, 64 runs (168 atoms): 2,081 to 5,471 s each on 4 vCPUs (AMD EPYC, Intel Xeon).", "r²SCAN relaxation, 127 runs (168 atoms): 105 to 749 s each on 16 vCPUs (AMD EPYC, Intel Xeon).", "HSE06 single point, 4 runs (168 atoms): 431 to 1,491 s each on 16 vCPUs (AMD EPYC, Intel Xeon)."]}